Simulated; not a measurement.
{"formula": "La4AlSi", "space_group": "R3m", "property": "magnetic ground state among collinear orders", "method": {"name": "r²SCAN", "program": "dft", "known_error": "On metals with no moment on V to Ni or in an f shell in our tests, it told rightly whether a magnet has a net moment or is an antiferromagnet in 4 of 7, gave moments to 7 of 18 that have no magnetic order, and made weak magnets' moments several times too large. Its competing phases and elements may have used any of our builds. Put on one zero, their energies agreed within 0.13 meV per atom in nine of ten, but about one magnetic run in fifty ended in another state."}, "notes": ["The moments are spins alone, and a site's is that within a sphere whose radius is about 0.4 of its atom's shortest bond.", "A label such as La4 counts that element's sites, in the structure's order."], "caution": "Some of these results are doubtful; see the notes after them.", "structure": {"cell": {"a": 10.365, "c": 24.086}, "sites": [["La", "3a", 0, 0, 0], ["La", "9b", 0.1231, 0.8769, 0.6502], ["La", "9b", 0.1362, 0.8638, 0.4088], ["La", "9b", 0.1883, 0.8117, 0.8028], ["La", "9b", 0.1989, 0.8011, 0.9492], ["La", "9b", 0.2046, 0.7954, 0.1934], ["Al", "3a", 0, 0, 0.7724], ["Al", "9b", 0.2372, 0.7628, 0.5404], ["Si", "3a", 0, 0, 0.207], ["Si", "9b", 0.1454, 0.8546, 0.0685]], "relaxed_in": "r²SCAN", "starting_structure": "a calculated one from the Alexandria database"}, "values": {"magnetic_order": "antiferromagnetic", "kind_of_order_is_decided_in_this_method": true, "net_moment_μB_per_formula_unit": 0.0, "site_moments_μB": {"La4": [0.08, -0.08], "La1": [0.05, -0.05], "La6": [0.07, -0.07], "La2": [0.09, -0.09], "La5": [0.03, -0.03], "La3": [0.08, -0.08]}, "list_of_orders": [{"order": "the ground state's order (spins opposed in half of the La–La pairs at 3.82 Å and all at 5.40 Å)", "energy_meV_per_magnetic_atom": -3.1}, {"order": "parallel spins (0.3 μB on only 3/5 of the La)", "energy_meV_per_magnetic_atom": 0}, {"order": "spins opposed in all of the La–La pairs at 5.40 Å", "energy_meV_per_magnetic_atom": 2.8}, {"order": "spins opposed in 2/3 of the La–La pairs at 3.82 Å and none at 5.40 Å (0.2 μB on La)", "energy_meV_per_magnetic_atom": 7.1}]}, "ground_state": {"method": "r²SCAN", "program": "dft", "energy_above_hull_meV_per_atom": 83}, "notes_on_the_results": {"notes": ["By their coarse meshes of k-points, the list's energies can be several meV off.", "The crystal's relaxation began in space group F-43m with 24 atoms in the primitive cell, and didn't keep that symmetry.", "Spins are parallel out to 3.71 Å, and opposed in all of the La2–La6 pairs at 3.74 Å and in none of the La3–La4 pairs at 3.76 Å. DFT often gives a metal weak moments that the real one lacks, so this one's may not be real.", "This is the lowest state found from 12 collinear starts. The list's distances and energies, per magnetic atom, are from rougher runs with fewer k-points, on the structure relaxed from parallel spins. With the two compared states relaxed and with the full k-points, this state lies 8.6 meV per magnetic atom below parallel spins. The list leaves out the state without moments, which lies at +13.0. The atoms that count as magnetic here are 81% of the La."]}}